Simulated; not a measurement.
{"formula": "O", "space_group": "Fmmm", "property": "refractive index and optical absorption", "method": {"name": "r²SCAN+rVV10 by independent particles, moved to HSE06's gap, without excitons, local fields, phonons or spin–orbit coupling", "program": "dft", "known_error": "We have no test on magnets, and in our tests on 54 other crystals with direct gaps over 1.2 eV, it missed the refractive index measured below the gap by 3% on average."}, "notes": ["In a magnet one shift for all transitions is crude, and those within an ion's own shell, which colour many such crystals, are missing. Local fields, which are strong in a molecule or a molecular ion, would lower the index most along its bonds, and can halve the birefringence.", "The onsets rest on HSE06's gap, which is too narrow in such crystals, and leave out excitons, which lower a real edge and so take back much of that error, or reverse it. In our two tests, that gap lay 0.3 and 0.4 eV above the measured edge of absorption.", "The remaining notes are on the crystal's structure and ground state.", "Where the moments lie on non-metals, the gap in r²SCAN+rVV10 can be far narrower than a hybrid functional's.", "r²SCAN+rVV10 can choose the wrong magnetic order, or give one to a crystal that really has none."], "values": {"refractive_index_at_long_wavelengths": 1.54, "electronic_permittivity": 2.38, "refractive_index_at_589_nm": 1.57, "refractive_index_at_589_nm_by_polarisation": {"along a": 1.45, "along b": 1.57, "along c": 1.7}, "birefringence_at_long_wavelengths": 0.255, "birefringence_at_589_nm": 0.244, "abbe_number": 21, "onset_of_direct_absorption_at_1_per_μm_eV": 4.39, "onset_above_band_gap_eV": 0.02, "onset_of_direct_absorption_at_10_per_μm_eV": 4.73, "direct_absorption_at_589_nm_per_μm": 0, "efficiency_of_an_ideal_solar_cell_0.5_μm_thick_by_direct_absorption_percent": 0.0}, "measured": ["Measured on O2 (solid): refractive index 1.25 (4 K)."], "structure": {"cell": {"a": 3.337, "b": 4.446, "c": 7.377}, "sites": [["O", "8i", 0, 0, 0.0817]], "relaxed_in": "r²SCAN+rVV10", "starting_structure": "a calculated one from the Materials Project"}, "ground_state": {"method": "r²SCAN+rVV10", "program": "dft", "energy_above_hull_meV_per_atom": 0, "magnetic_order": "antiferromagnetic"}, "notes_on_the_results": {"notes": ["Every transition is moved up by 1.89 eV, which makes the least direct gap 4.37 eV, as in HSE06. That is also its band gap.", "The transition across r²SCAN+rVV10's least direct gap is weak: its Kane energy 2|p|²/m is 0.23 eV, as a mean over polarisations (0.68 along a, 0.00 along b and 0.00 along c). No transition at that point up to 3.0 eV higher has a mean Kane energy of 1 eV.", "Some polarisation reaches 1 per μm at 4.37 eV, and at 5.00 eV all of them do, a spread of 0.63 eV. By axis, it is first reached at 4.37 eV along a, 4.65 eV along b and 5.00 eV along c.", "Up to 11 eV, the mean ε₂, smoothed by 0.1 eV, has peaks of 5.4 at 5.1 eV and 13 at 9.6 eV.", "The mean indices, the absorption, its onsets and the efficiency are from n and k averaged over the three principal polarisations, whose permittivities are the eigenvalues of the complex tensor. The electronic permittivity is the mean of those eigenvalues in the static limit, and so needn't be the mean index squared.", "At photon energies where a polarisation has a negative ε₁ and an ε₂ under 0.05, it reflects light and hardly absorbs it, so its k counts as zero in the absorption, the onsets and the efficiency.", "The remaining notes are on the crystal's structure and ground state.", "The crystal's relaxation began in space group C2/m with 2 atoms in the primitive cell, and ended within 0.03 Å of the higher symmetry of space group Fmmm."]}, "run_times": {"this_property": ["HSE06 single point with band energies (4 atoms, 140 k-points, bands at 9 k-points, spin-polarised): 12 s on 16 vCPUs (Intel Xeon).", "r²SCAN+rVV10 single point with independent-particle optics, 2 runs (4 atoms, 864 k-points, spin-polarised): 30 s (1 k-point for the optics, 7 empty bands) and 8.0 min (13 empty bands, k·p interpolation between the k-points) on 4 vCPUs (Intel Xeon).", "Together these used 37 vCPU-minutes."]}}